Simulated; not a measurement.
{"formula": "LuTaO4", "space_group": "P2/c", "property": "orbital make-up of the electronic states", "method": {"name": "r²SCAN, with Löwdin's projections of the states", "program": "our DFT code", "known_error": "In our tests on 61 crystals, our DFT code and VASP agreed within 0.05 eV on a centre and 1 point on a share nine times in ten, but another choice of orbitals often changes a share by 10 to 60% of itself, and typically moves a centre by 0.1 eV, or by 0.3 for an early metal's d and 0.7 for a metal's p."}, "notes": ["Our DFT code projects the states on free atoms' orbitals, made orthogonal by Löwdin's method, and our own script averages over energy, so counts and shares are approximate.", "A shell's centre is the mean energy of the middle 80% of its filled states, over all its element's atoms, and its marks are the means around their 10% and 90% points. Its count includes its share of the bonds, so a formally empty shell has one too.", "What a shell has below the lowest energy that is counted, as in the 2s bands of N, O and F, is left out, so its count can be short.", "Energies are from the valence-band top, and states are counted down to −12 eV. A shell may have gaps between its marks, so its centre is a mean and needn't be a level. Weight in a distant band can pull a mark far out, and the centre too.", "The shares of the highest filled and the lowest empty state are means over any states that are degenerate with them. Those within 0.3 eV can differ, since a flatter band nearby can outweigh that state.", "The rest of the states lies in shells that aren't named, such as most elements' outer s, or in no orbital, as between the atoms. Most metals' empty p shells aren't projected on, so their neighbours' counts and shares take in part of that weight.", "The d shell of Lu is wide enough to take in part of the neighbours' states, so its weight in the filled states can be too high.", "r²SCAN puts Lu's filled 4f levels too high, so their centre is too shallow, and their share of the highest filled states can be too high.", "These states are calculated without spin–orbit coupling, which would split Lu 4f and Ta 5d.", "The remaining notes are on the crystal's structure and ground state.", "In a wide-gap oxide of Ti, V, Nb, Ta, Mo or W, the gap in r²SCAN is typically 0 to 15% below the measured edge of absorption, by our tests.", "With spin–orbit coupling a gap in r²SCAN is usually too narrow, so it needn't be nearer the real one than the gap without."], "values": {"filled_shells": {"Lu 5d": {"electrons_per_atom": 1.1, "centre_eV": -2.91, "lower_mark_eV": -4.6, "upper_mark_eV": -0.8}, "Lu 4f": {"electrons_per_atom": 14.0, "centre_eV": -1.56, "lower_mark_eV": -2.0, "upper_mark_eV": -1.1}, "Ta 5d": {"electrons_per_atom": 2.3, "centre_eV": -3.57, "lower_mark_eV": -4.7, "upper_mark_eV": -1.4}, "O 2p": {"electrons_per_atom": 4.9, "centre_eV": -2.23, "lower_mark_eV": -4.4, "upper_mark_eV": -0.4}}, "shares_within_0.3_eV_of_the_valence_band_top_percent": {"O 2p": 88, "Lu 4f": 8, "Lu 5d": 2, "Ta 5d": 1, "the rest": 2}, "shares_within_0.3_eV_of_the_conduction_band_bottom_percent": {"Ta 5d": 75, "O 2p": 13, "Lu 5d": 9, "the rest": 4}, "shares_of_the_highest_filled_state_percent": {"O 2p": 95, "Lu 4f": 3, "Lu 5d": 1, "the rest": 2}, "shares_of_the_lowest_empty_state_percent": {"Ta 5d": 75, "Lu 5d": 13, "O 2p": 10, "the rest": 2}}, "structure": {"cell": {"a": 5.054, "b": 5.428, "c": 5.232, "beta": 96.04}, "sites": [["Lu", "2e", 0, 0.2309, 0.25], ["Ta", "2f", 0.5, 0.6967, 0.25], ["O", "4g", 0.2476, 0.0833, 0.595], ["O", "4g", 0.267, 0.4326, -0.0008]], "relaxed_in": "r²SCAN", "starting_structure": "a calculated one from the Materials Project"}, "ground_state": {"method": "r²SCAN", "program": "our DFT code", "energy_above_hull_meV_per_atom": 0, "magnetic_order": "none"}, "run_times": {"this_property": ["Our DFT code, r²SCAN single point with density of states (12 atoms, 5×5×5 k-mesh, 1,210-point k-mesh for the density of states): 23 s on 16 vCPUs (AMD EPYC)."]}}